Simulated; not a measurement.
{"formula": "LaYbS3", "space_group": "Pnma", "property": "lattice thermal conductivity", "of": {"temperature_K": 300}, "method": {"name": "the phonons' Boltzmann equation with three-phonon, four-phonon and isotope scattering but none by electrons or spins, and wave-like tunnelling between branches, on forces from r²SCAN", "program": "The DFT code, phono3py 4.13 and FourPhonon 1.3, with our own scripts for the force constants", "known_error": "In our test of r²SCAN near 300 K on 44 crystals that are bonded in three dimensions, it lay typically 13% above single crystals' measured values and 50% above polycrystals', and one in ten was off by a factor of 2. None of those was a metal or a magnet, or held hydrogen."}, "notes": ["La and Yb are ordered here on sites with like surroundings, over which a real sample may mix them at random. The conductivity is the ordered model's. Scattering by disorder is left out, so the disordered alloy's may be several times lower, above all where it mixes unlike masses.", "The conductivity is a mean over directions, for the perfect lattice as it is at 0 K, whether or not that survives to this temperature.", "The force constants were fitted to the forces in 36 randomly displaced supercells, without the long-range forces of Born charges, which need a gap.", "In r²SCAN the crystal has no gap, or one of under 0.1 eV. Heat that electrons carry, which is most of a good metal's, is left out, and so is their scattering of phonons. In our test, InAs, InSb and black phosphorus, whose calculated gaps are under 0.1 eV, came within 13% of their measured conductivities. Cu, TiC and θ-TaN came within 15% of the lattice's part in published calculations that have that scattering, but W was 4 times as high. Al was about 2 to 3.5 times as high as published even without it. TiN, HfN, TaC and NbC, which were checked for their high values, were 4 to 9 times as high as published lattice parts.", "The strongest bonds set the cubic forces' share, which says little of a loosely held atom.", "The carriers' medians are weighted by the heat that each mode carries, and that of the free path needn't be the product of the other two. These medians follow whichever modes still carry the heat, so more scattering can raise them.", "Branches are counted from the lowest at each wavevector.", "The phonons' mesh has 315 wavevectors, and a listed mode's share of the heat is that of all its equivalent wavevectors together. The modes nearest Γ also stand for the longer waves that the mesh misses, so their shares, and those of the lowest frequencies, depend on the mesh. The four-phonon rates are sampled at random, so the lifetime and share of a mode that is scattered mostly that way can be far off.", "Tunnelling between branches is in the conductivity, and is left out of the shares of the heat and of the medians.", "An element's sites are numbered in the order in which the structure lists them.", "The heat capacity and the diffusivity too are the vibrations' alone.", "The supercells' electrons are smeared by 0.2 eV, which weakens any anomaly that comes from the Fermi surface.", "Wavevectors q are in the reciprocal axes of the conventional cell.", "The values leave out spin–orbit coupling.", "The remaining notes are on the crystal's structure and ground state.", "r²SCAN binds trivalent Yb too weakly, by about 0.6 eV for each Yb atom beyond its usual error, and divalent YbCl₂ by 0.4, in our tests against measurement. It also puts Yb's filled 4f levels too high, which narrows the gap of a compound of divalent Yb or closes it.", "The ground state's band edges weren't searched for again with spin–orbit coupling, so its gap with that may be too wide. The ground state's two gaps alone don't show whether spin–orbit coupling has inverted the bands.", "Beside the open 4f shell of trivalent Ce, Eu or Yb, the gap in r²SCAN usually opens at the 4f levels, and was 4 to 8 times too narrow in our tests on five oxides.", "r²SCAN can choose the wrong magnetic order, or give one to a crystal that really has none."], "caution": "Some of these results are doubtful; see the notes after them.", "values": {"conductivity_W_per_m_K": 1.5, "conductivity_by_axis_W_per_m_K": {"a": 1.7, "b": 1.3, "c": 1.4}, "isotopically_pure_conductivity_W_per_m_K": 1.5, "conductivity_in_100_nm_grains_W_per_m_K": 1.2, "conductivity_by_axis_within_one_100_nm_grain_W_per_m_K": {"a": 1.4, "b": 1.1, "c": 1.1}, "frequency_below_which_heat_is_carried_in_100_nm_grains_cm-1": {"50%": 49, "90%": 126}, "percent_of_heat_by_the_lowest_three_branches_in_100_nm_grains": 44, "lattice_thermal_diffusivity_mm2_per_s": 0.94, "isochoric_heat_capacity_MJ_per_m3_K": 1.58, "heat_carriers": {"median_free_path_nm": 14, "median_speed_km_per_s": 1.7, "median_lifetime_ps": 7.1, "percent_of_heat_capacity_that_carries_half_the_heat": 0.97}, "frequency_below_which_heat_is_carried_cm-1": {"50%": 41, "90%": 111}, "percent_of_heat_by_frequency_cm-1": {"0 to 20": 17, "20 to 40": 33, "40 to 60": 17, "60 to 80": 11, "80 to 100": 10, "100 to 120": 5, "120 to 140": 2, "140 to 160": 1, "over 160": 5}, "percent_of_heat_by_branch": {"1": 17, "2": 19, "3": 18, "4": 8, "5": 3, "6": 3, "7 to 60": 32}, "modes_that_carry_the_most_heat": [{"branch": 3, "at": "q = (0, 0, 1/9)", "equivalent_wavevectors": 2, "frequency_cm-1": 21, "speed_km_per_s": 3.7, "lifetime_ps": 63, "percent_of_heat": 5.7}, {"branch": 3, "at": "q = (1/7, 0, 1/9)", "equivalent_wavevectors": 4, "frequency_cm-1": 39, "speed_km_per_s": 4.3, "lifetime_ps": 10, "percent_of_heat": 2.5}, {"branch": 2, "at": "q = (0, 1/5, 0)", "equivalent_wavevectors": 2, "frequency_cm-1": 18, "speed_km_per_s": 2.6, "lifetime_ps": 43, "percent_of_heat": 2.5}, {"branch": 1, "at": "q = (1/7, 0, 1/9)", "equivalent_wavevectors": 4, "frequency_cm-1": 18, "speed_km_per_s": 2.1, "lifetime_ps": 40, "percent_of_heat": 2.1}, {"branch": 1, "at": "q = (0, 1/5, 1/9)", "equivalent_wavevectors": 4, "frequency_cm-1": 16, "speed_km_per_s": 1.7, "lifetime_ps": 56, "percent_of_heat": 2.1}, {"branch": 2, "at": "q = (1/7, 0, 0)", "equivalent_wavevectors": 2, "frequency_cm-1": 17, "speed_km_per_s": 2.5, "lifetime_ps": 41, "percent_of_heat": 2.1}, {"branch": 3, "at": "q = (0, 1/5, 1/9)", "equivalent_wavevectors": 4, "frequency_cm-1": 33, "speed_km_per_s": 3.5, "lifetime_ps": 12, "percent_of_heat": 2.0}, {"branch": 1, "at": "q = (1/7, 1/5, 1/9)", "equivalent_wavevectors": 8, "frequency_cm-1": 21, "speed_km_per_s": 1.9, "lifetime_ps": 24, "percent_of_heat": 2.0}], "heat_capacity_weighted_anharmonic_linewidth_percent_of_frequency": 2.5, "cubic_forces_at_classical_thermal_displacements_percent_of_harmonic": 20, "four_phonon_percent_of_heat_carrying_phonons_scattering": 16, "tunnelling_percent_of_conductivity": 13}, "structure": {"cell": {"a": 7.418, "b": 9.958, "c": 6.665}, "sites": [["La", "4c", 0.0939, 0.25, 0.463], ["Yb", "4a", 0, 0, 0], ["S", "4c", 0.4531, 0.25, 0.6326], ["S", "8d", 0.1873, 0.5678, 0.6766]], "relaxed_in": "r²SCAN", "starting_structure": "a calculated one from the Materials Project"}, "ground_state": {"method": "r²SCAN", "program": "dft", "energy_above_hull_meV_per_atom": 67, "magnetic_order": "antiferromagnetic", "kind_of_order_is_decided_in_this_method": false}, "notes_on_the_results": {"notes": ["The forces are those of the antiferromagnetic state that was calculated, at 0 K. Its spins then have less symmetry than the crystal, so the fit averages the force constants over their domains, and misses the harmonic forces by 1.8%. Heat that the spins carry is left out, and so is their scattering of phonons. That scattering would lower the lattice's part, above all where the spins are disordered.", "The conductivity would be 24% higher without four-phonon scattering, and unchanged in the relaxation-time approximation.", "Our own correction for the longest sound waves, which phono3py's mesh samples poorly, gives 12% of the conductivity.", "The grains' walls are taken to scatter every phonon. The conductivity in grains includes 0.19 W/(m K) of tunnelling, which was calculated again with the walls' scattering added to the modes' widths. The values by axis within one grain include tunnelling.", "Tunnelling isn't calculated again for the mean values without four-phonon scattering and with one isotope of each element, but is held at 0.19 W/(m K).", "By the fitted force constants, the lowest optical mode at Γ is 40 cm⁻¹, with 38% of its kinetic energy on Yb, 35% on La and 27% on S (25% on S2); and the lowest mode of the waves that double the cell, at q = (0, 1/2, 0), is 29 cm⁻¹, moving the atoms mostly along c, with 41% of its kinetic energy on Yb, 35% on La and 24% on S (17% on S2). Under 40 cm⁻¹ the fit can be off by tens of cm⁻¹, and can hide a weak instability. A mode can be low because its atoms are heavy, so these shares needn't show which atom is held most loosely.", "The fitted force constants give no imaginary phonon.", "Its harmonic spectrum, by frozen waves, isn't settled, since shifts of the atoms by about 0.003 Å changed the energy or the moments by more than harmonic forces allow. So its stability isn't known, and the same may have spoilt the numbers here.", "The remaining notes are on the crystal's structure and ground state.", "The crystal's relaxation began in space group Pna2_1 with 20 atoms in the primitive cell, and ended within 0.03 Å of the higher symmetry of space group Pnma.", "Another structure of this formula, a measured one (COD 1532896) in space group Cmcm, lies 15 meV per atom below the crystal.", "The magnetic order is undecided, since the lowest states are too close to rank with confidence."]}, "run_times": {"this_property": ["Drawing of randomly displaced supercells: 3 s on 4 vCPUs (AMD EPYC).", "r²SCAN single point, 19 runs (spin-polarised): from 5.4 min (120 atoms, 18 k-points) to 31 min (200 atoms, 16 k-points) on 32 vCPUs, summing to 3.5 h.", "r²SCAN single point, 21 runs (spin-polarised): from 2.8 min (120 atoms, 2×2×2 k-mesh) to 23 min (160 atoms, 2×2×2 k-mesh) on 16 vCPUs, summing to 3.2 h.", "phono3py and FourPhonon, phonon Boltzmann transport with three-phonon scattering and randomly sampled four-phonon processes, after a fit of force constants to given forces (20 atoms, 315 three-phonon q-points): 4.5 min on 16 vCPUs (AMD EPYC).", "Together these used 163 vCPU-hours."]}}